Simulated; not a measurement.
{"formula": "MoO(AsO4)", "space_group": "P4/n", "property": "effective masses", "method": {"name": "r²SCAN+U+rVV10 without spin–orbit coupling or phonons, as the bare bands' conductivity masses, averaged over each edge's carriers at 300 K", "program": "The DFT code and BoltzTraP2 26.3.1"}, "notes": ["A carrier's mass is the harmonic mean over directions.", "The distance to the next band is the least at one k-point, among the states within 0.1 eV of the edge.", "The masses are averaged over magnetic domains.", "The moments are held in their order, which a real crystal may have lost at 300 K. Another order, even of nearly the same energy, can halve or double a heavy mass.", "These masses can depend strongly on the U, and with the same U two codes differed by a quarter in one of our tests. Real carriers in such a crystal may hop as small polarons, which are left out.", "The remaining notes are on the crystal's structure and ground state.", "r²SCAN+U+rVV10 can choose the wrong magnetic order, or give one to a crystal that really has none.", "A U can give moments to a compound with one d electron that really has none, as it does the metal SrVO₃, and VO₂, whose ions really pair."], "caution": "Some of these results are doubtful; see the notes after them.", "structure": {"origin_choice": 2, "cell": {"a": 6.323, "c": 4.154}, "sites": [["Mo", "2c", 0.25, 0.25, 0.3233], ["As", "2a", 0.25, 0.75, 0], ["O", "2c", 0.25, 0.25, 0.7298], ["O", "8g", 0.0466, 0.6666, 0.7711]], "relaxed_in": "r²SCAN+U+rVV10 (U = 2.7 eV on Mo)", "starting_structure": "a guess, made by putting other elements into another crystal's structure, and relaxing or resizing it with learned potentials"}, "values": {"electron_mass_mₑ": 5.7, "electron_masses_by_direction_mₑ": {"in the ab plane": 9.3, "along c": 3.2}, "electron_density_of_states_mass_mₑ": 11, "effective_density_of_conduction_states_at_300_K_per_cm3": 8.6e+20, "distance_to_the_next_conduction_band_of_its_spin_eV": 0.0, "hole_mass_mₑ": 9.1, "hole_masses_by_direction_mₑ": {"in the ab plane": 6.5, "along c": 45}, "hole_density_of_states_mass_mₑ": 13, "effective_density_of_valence_states_at_300_K_per_cm3": 1.1e+21, "distance_to_the_next_valence_band_of_its_spin_eV": 0.0}, "ground_state": {"method": "r²SCAN+U+rVV10", "program": "dft", "energy_above_hull_meV_per_atom": 0, "magnetic_order": "antiferromagnetic"}, "notes_on_the_results": {"notes": ["The magnetic cell is twice as large as the crystal's primitive cell. That folds the bands, so the next band can be the same one, brought from another wavevector.", "The remaining notes are on the crystal's structure and ground state.", "Learned potentials relaxed some other structures of this formula and put them higher, and DFT didn't calculate them, so one may still be lower.", "The gap in r²SCAN+U+rVV10 may be too narrow, but a U on Mo or W can also open a gap in a crystal that is really a metal."], "on_the_method": {"known_error": "We have no test on magnets or on bands as narrow as its electrons' and holes', whose masses depend strongly on the functional and the U, and whose real carriers often hop as small polarons."}}, "run_times": {"this_property": ["r²SCAN+U+rVV10 single point with band energies, 7 runs (28 atoms, 108 k-points, spin-polarised): from 18 s (bands at 2 k-points) to 2.2 min (bands at 320 k-points) on 16 vCPUs (AMD EPYC), summing to 7.4 min.", "BoltzTraP2, band interpolation and Boltzmann transport (28 atoms, 16 bands, 605 irreducible k-points): 30 s on 4 vCPUs (Intel Xeon).", "Together these used 2.0 vCPU-hours."]}}